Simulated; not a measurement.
{"formula": "LaCuOSe", "space_group": "P4/nmm", "property": "point defect", "of": {"defect": "Se on O's site"}, "method": {"name": "r²SCAN supercell at one k-point, searched from several starting structures in PBEsol, corrected for its size, and set against HSE06's band edges", "program": "VASP 6.6.1, with our DFT code for the band edges and the permittivity, and pydefect 0.10.1 for the correction", "known_error": "This sort of defect wasn't checked systematically, but donors' levels deeper than 0.1 eV were 0.4 eV from measured ones on average, and anion vacancies' 0.6 eV; formation energies were 0.5 eV off for Schottky and Frenkel pairs, nearly all in halides, and a like calculation of neutral oxygen vacancies was 0.8 eV off."}, "notes": ["Charges from +2 to −2 were calculated, in a supercell of 64 atoms whose images lie 11.5 Å apart. There, at one mean-value k-point, away from Γ, VASP relaxed 15 defect structures with PBEsol, and then, with r²SCAN, the best at each charge that the defect held. A relaxation stops, often at its first step in the second functional, once it is predicted to gain under 4 meV more in the first or 8 meV in the second, and that gain is counted. One that runs out of steps may have up to 50 meV left. The size correction (after Kumagai and Oba) uses a static permittivity of 17 to 21 by axis.", "An electron that might trap itself beside it wasn't sought. Only the nearest neighbours are listed, so longer bonds may be left out. HSE06 often makes so wide a gap too narrow, by a few tenths of an eV or, in the widest, by over 2 eV, so levels may lie further from one edge or both than is given, and one just inside the true gap may be missed. The edges' error also passes into the formation energies of charged states, and of those with a shallow or localised carrier.", "The remaining notes are on the crystal's structure and ground state.", "r²SCAN puts Cu's and Ag's filled d levels too high, so such a compound's gap is typically 0.6 to 1.1 eV too narrow, and can close."], "caution": "Some of these results are doubtful; see the notes after them.", "values": {"host_band_gap_eV": 2.71, "stable_charges": [0], "transition_levels": [], "formation_energy_with_fermi_level_at_valence_band_top_eV": {"0": 3.06}, "formation_energy_with_fermi_level_in_mid_gap_eV": 3.06, "growth_for_these_energies": {"favours_the_defect": "most", "chemical_potentials_from_elements_at_0_K_eV": {"Se": -0.33, "O": -3.04}, "in_equilibrium_with": ["solid LaCuSe₂ from the Materials Project"]}, "opposite_growth": {"chemical_potentials_from_elements_at_0_K_eV": {"Se": -0.48, "O": -1.65}, "in_equilibrium_with": ["elemental Cu", "solid Cu₃Se₂ from the Materials Project", "solid La₄CuO₇ from Alexandria"], "adds_to_formation_energy_eV": 1.55}}, "structure": {"origin_choice": 2, "cell": {"a": 4.057, "c": 8.815}, "sites": [["La", "2c", 0.25, 0.25, 0.3596], ["Cu", "2a", 0.75, 0.25, 0], ["O", "2b", 0.75, 0.25, 0.5], ["Se", "2c", 0.25, 0.25, 0.8331]], "relaxed_in": "r²SCAN", "starting_structure": "a measured one from the Crystallography Open Database"}, "ground_state": {"method": "r²SCAN", "program": "our DFT code", "energy_above_hull_meV_per_atom": 0, "magnetic_order": "none"}, "notes_on_the_results": {"notes": ["Aligned by the mean electrostatic potential, HSE06's valence-band top lies 0.59 eV below r²SCAN's, and its conduction-band bottom 0.26 eV above r²SCAN's, whose gap is 1.86 eV with the supercell's settings. Unless it is said below, a deep level stays put while those edges move, so its depth changes by that edge's shift.", "The defect is neutral at every Fermi level, with no level in the gap.", "At a charge of 0, it has 4 La at 2.68 Å and 4 O at 2.95 to 2.98 Å, where O had 4 La at 2.38 Å and 4 O at 2.87 Å.", "Much of the conduction-band bottom lies on La, whose 4f levels r²SCAN misplaces, so the defect's levels are less sure than usual.", "O₂ is taken as no richer than at 1000 K and 1 bar, and all else is at 0 K. The supercell's shape and volume were held, and the strain around this Se reaches its images, so the formation energies may be too high or too low."]}, "run_times": {"this_property": ["Our DFT code, r²SCAN single point (8 atoms, 64 k-points): 8 s on 4 vCPUs (AMD EPYC).", "Our DFT code, HSE06 single point with band energies (8 atoms, 64 k-points, bands at 2 k-points): 39 s on 16 vCPUs (AMD EPYC).", "Our DFT code, r²SCAN single point with band energies (8 atoms, 128 k-points, bands at 4 k-points): 8 s on 4 vCPUs (AMD EPYC).", "Our DFT code, r²SCAN DFPT Γ-point phonons, permittivity and Born charges with their ground state (8 atoms, 100 k-points, further k-points of its own for the field's response): 32 s on 16 vCPUs (AMD EPYC).", "pydefect, finite-size charge corrections, 12 runs: 2 to 4 s each on 4 vCPUs (AMD EPYC), summing to 28 s.", "Its runs, timed or not, include those on the perfect crystal, and any on an element, but not those behind its hull of competing phases."]}}